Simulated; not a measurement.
{"property": "core-level binding energies and their shifts (XPS)", "surface": "Si(100)-(2×1), with one NH₂ and one H on each dimer, and every NH₂ on the same side of the row", "species": "What this step leaves on the surface.", "step": "First ligand exchange, on Si(100)-(2×1), with one NH₂ and one H on each dimer, and every NH₂ on the same side of the row: HfCl₄ binds at N–H and loses Cl as HCl", "equation": "N–H* + HfCl₄ → N–HfCl₃* + HCl", "notation": "A star marks what is bound to the surface.", "molecules": ["HfCl₄, hafnium tetrachloride", "HCl, hydrogen chloride"], "structure_from": "r²SCAN+rVV10 in our DFT code relaxed it, after a search with a learned potential. In that functional the step's energy is -0.05 eV, where a negative one is downhill. That doesn't show that the step occurs, and the product may have lower forms.", "series": ["Core levels after a step on several surfaces: HfCl₄ binds at X–H and loses Cl as HCl, changing the surface", "Core levels after a step on Si(100)-(2×1), with one NH₂ and one H on each dimer, and every NH₂ on the same side of the row: MCl₄ binds at N–H and loses Cl as HCl, changing the central atom M", "Core levels after a step on Si(100)-(2×1), with one NH₂ and one H on each dimer, and every NH₂ on the same side of the row: HfL₄ binds at N–H and loses L as HL, changing the ligand L"], "slab": "The slab was cut from the bulk crystal, with 7 atomic layers and an H-capped back. The lowest 2 layers and their H are held. The top's arrangement is the lowest in DFT of several that annealing with the learned potential PET-MAD-S proposed. Here its cell has 56 Si, 4 N, 27 H, Hf and 3 Cl in all, on 1.18 nm², which makes 0.85 of the added species per nm².", "definition": "A binding energy is the energy that takes one electron out of that atom's core shell, with the other electrons relaxed and the nuclei held, as in the main line of an X-ray photoelectron spectrum (XPS). It counts from the clean face's vacuum level, with the substrate's own lines held where they are on the clean face, as spectra are aligned in practice. A measured spectrum counts from the sample's Fermi level, and so lies several eV lower, so it's the distances between the lines here, the substrate's included, that compare with one. A shift is this line less the other, so that a positive one is a higher binding energy. Its initial-state part is the change in the depth of the shell's Kohn–Sham level without a hole, and its final-state part is the rest, which is negative where the hole is better screened. Satellites, multiplets and vibrations are left out.", "method": "Plane-wave PAW DFT in VASP 6.6.1, in r²SCAN, HSE06 and PBEsol, all on that one structure, with a cutoff of 450 eV, real-space projectors, Gaussian smearing of 0.05 eV, a shifted 2×2 mesh, and the Coulomb kernel cut off across the vacuum. The PAW files are Si_GW, N_GW, H, Hf_sv_GW and Cl_GW. Each energy is the difference of two self-consistent total energies, with and without the hole (ΔSCF). The hole is spherical and has no spin, and the rest of the core is frozen. The runs have no spin. The electron leaves the slab. Our own classical correction turns the thin slab, with a hole in every cell, into a thick solid with one hole. It treats the hole as a charge in a layered dielectric (after Komsa and Pasquarello, Phys. Rev. Lett. 110, 095505, 2013), whose permittivity is the slab's own answer to a field in r²SCAN. With a hole the bands' fillings are held, with few or no empty bands, so VASP's warnings of too few bands and of their order are expected. The energy is minimised until a step gains under 3 meV, or for at most 16 steps (twice, if those still gain over 30), in PBEsol from the ground state's orbitals, and then in each other functional from the last one's. That aims at the state which grows out of the ground state, though where the hole pulls an empty level down, electrons can drift into it. HSE06 took one point of that mesh, plus r²SCAN's change from there to the whole mesh. Charges are Bader's, from critic2, and count the hole's own. They're only a rough guide to a shift, since a hole makes its atom's basin swell, and the border between two atoms of one element moves easily. So a species' gain of Bader electrons overstates what the hole draws from the slab, most of all where its atom is bonded to the surface. A bond here is a distance within about 0.4 Å of the sum of two covalent radii.", "scale": "The calculation gives only differences, so each functional is made to match one measured line of each element, which no shift depends on: Hf 4f7/2 at 14.2 eV from the Fermi level in hafnium (as given by the X-Ray Data Booklet), with HSE06 made to match r²SCAN on HfCl4 gas instead; Cl 2p3/2 at 207.39 eV in HCl gas (as given by Beach, 1985); N 1s at 405.52 eV in NH3 gas (as given by Jana and Herbert, 2023); Si 2p3/2 at 107.1 eV in SiH4 gas (our estimate from the 107.3 eV that Ozaki et al., 2016 give for Si 2p, which we take for the doublet's centre). ", "known_errors": "Our lab check was on bare and ended faces of Si, Ge, diamond and SiC, small organic molecules on Si and Ge, and bare III–V faces. r²SCAN missed 31 measured shifts between two lines of one element in one sample by 0.12 eV on average, or 25% of their mean size (HSE06 by 0.12 eV and PBEsol by 0.14 eV), and by 0.6 at most, and had the right sign in 24 of the 25 of 0.2 eV or more. It missed 6 distances between lines of unlike elements by 0.17 eV on average, or 0.06% (HSE06 by 0.16 eV and PBEsol by 0.24 eV), and by 0.3 at most. In a change of those from one species or surface to another it missed by 0.23 eV, or 25% of the changes' mean size. That met our own marks. It had no case like this one, with such a species on this sort of substrate, so these values' errors may be larger. A transition metal's own line in a compound is less sure: r²SCAN missed 6 measured shifts of Ti, Cr, Fe and Co between gases by 0.45 eV on average, or 18% (HSE06 by 0.30 eV). The scale of Hf is set in a metallic crystal, and carries over to other materials less well. On such scales r²SCAN's binding energies of gases were off from measurements by -0.1 to +0.1 eV for Sn, -1.2 to -0.3 eV for Ti, -1.1 to -0.3 eV for Cr, +0.3 to +0.4 eV for Fe and +0.2 to +0.9 eV for Co (at most 0.3%), and no other element was tested. A distance between such a line and another element's has that error too, and shifts between like compounds should be surer. On the molecules by which we chose the PAW files, r²SCAN's shifts differed on average from those of all-electron PySCF, whose whole core relaxes, by 0.04 eV for Hf (2%; 3 molecules; 0.25 eV in the final-state part alone), 0.09 eV for Cl (3%; 7 molecules; 0.03 eV in the final-state part alone), 0.04 eV for N (1%; 8 molecules; 0.02 eV in the final-state part alone) and 0.18 eV for Si (7%; 6 molecules; 0.11 eV in the final-state part alone). In tests on a few insulators and semiconductors, a line moved by 0.03 eV on average and 0.16 at most with the holes twice as far apart, at the same coverage (21 holes, in PBEsol); by 0.03 eV on average and 0.10 at most with a thicker slab (9 holes, in PBEsol); by 0.01 eV on average and 0.08 at most with a finer k-mesh (15 holes, in PBEsol); by 0.03 eV on average and 0.13 at most with a cutoff of 600 eV and exact projectors (9 holes, in r²SCAN). No shift of a surface species from a free molecule was checked against measurements, and such a one also has the error of the face's vacuum level. The lines are for this coverage, and include the field of the species in the other cells. In three PBEsol tests outside metals, a quarter of the coverage moved a line by 0.14 to 0.37 eV, or 14 to 27% of the species' change to the vacuum level. A line also depends on its structure: bonds 0.02 Å shorter moved one molecule's Hf 4f by 0.22 eV.", "substrate": {"about": "Its own lines are of a hole on one atom near the clean slab's middle, which is only 6 Å under its outermost atoms, moved by their initial-state shifts to the mean of that element's atoms there.", "binding_energy_eV": {"Si 2p3/2": {"r²SCAN": 103.25, "HSE06": 103.36, "PBEsol": 103.39}}, "standard_deviation_of_those_atoms'_levels_in_r²SCAN_eV": {"Si": 0.16}, "electronic_permittivity_in_the_slab's_middle_in_r²SCAN": 11.3, "change_of_the_vacuum_level_from_the_clean_face's_in_r²SCAN_eV": 0.84}, "lines": [{"line": "Hf 4f7/2", "atom": "Hf1", "which_is": "Hf in Cl3Hf, bonded to 3 Cl, and to 2 N of the surface", "atoms_like_it_with_itself": 1, "bond_lengths_ang": {"Cl": [2.33, 2.41, 2.41], "surface N": [2.0, 2.35]}, "height_over_the_clean_face's_outermost_heavy_atom_ang": 1.0, "doubt": "Its energy was slow to settle, probably as electrons drifted into a level that the hole pulls down. So every functional's value may include some or all of that transfer, and a measured line may be split, or lie higher. ", "binding_energy_eV": {"r²SCAN": 20.77, "HSE06": 20.77, "PBEsol": 20.38}, "shifts": [{"from": "free HfCl4's Hf bonded to 4 Cl", "eV": {"r²SCAN": -3.49, "HSE06": -3.5, "PBEsol": -3.51}, "initial-state_part_in_r²SCAN_eV": -1.81, "final-state_part_in_r²SCAN_eV": -1.68}], "in_r²SCAN": {"bader_charge_without_and_with_the_hole_e": [2.37, 2.35], "species'_gain_of_bader_electrons_with_the_hole": 0.51, "correction_for_the_hole's_images_already_included_eV": 2.95}}, {"line": "Cl 2p3/2", "atom": "Cl2", "which_is": "Cl in Cl3Hf, bonded to Hf", "atoms_like_it_with_itself": 3, "bond_lengths_ang": {"Hf": [2.41]}, "height_over_the_clean_face's_outermost_heavy_atom_ang": 0.3, "binding_energy_eV": {"r²SCAN": 202.58, "HSE06": 202.6, "PBEsol": 202.6}, "shifts": [{"from": "free HfCl4's Cl bonded to Hf", "eV": {"r²SCAN": -3.54, "HSE06": -3.55, "PBEsol": -3.54}, "initial-state_part_in_r²SCAN_eV": -1.89, "final-state_part_in_r²SCAN_eV": -1.65}], "in_r²SCAN": {"bader_charge_without_and_with_the_hole_e": [-0.69, 0.02], "species'_gain_of_bader_electrons_with_the_hole": 0.18, "range_of_the_like_atoms'_initial-state_shifts_from_this_one_eV": [-0.05, 0.32], "correction_for_the_hole's_images_already_included_eV": 2.87}}, {"line": "N 1s", "atom": "N3", "which_is": "surface N bonded to 2 H and Si, and to Hf of the species", "atoms_like_it_with_itself": 1, "bond_lengths_ang": {"H": [1.02, 1.02], "Si": [1.83], "species Hf": [2.35]}, "height_over_the_clean_face's_outermost_heavy_atom_ang": 0.1, "binding_energy_eV": {"r²SCAN": 403.46, "HSE06": 403.53, "PBEsol": 403.4}, "in_r²SCAN": {"bader_charge_without_and_with_the_hole_e": [-1.62, -1.46], "correction_for_the_hole's_images_already_included_eV": 2.78}}, {"line": "N 1s", "atom": "N4", "which_is": "surface N bonded to H and Si, and to Hf of the species", "atoms_like_it_with_itself": 1, "bond_lengths_ang": {"H": [1.02], "Si": [1.73], "species Hf": [2.0]}, "height_over_the_clean_face's_outermost_heavy_atom_ang": 0.0, "binding_energy_eV": {"r²SCAN": 401.26, "HSE06": 401.3, "PBEsol": 401.34}, "in_r²SCAN": {"bader_charge_without_and_with_the_hole_e": [-1.76, -1.46], "correction_for_the_hole's_images_already_included_eV": 2.79}}], "agreement_of_the_functionals": {"shifts_whose_sign_they_agree_on": 2, "shifts_whose_sign_they_disagree_on": 0, "their_mean_span": "0.01 eV, or 0% of the shifts' mean size"}, "clean_face's_top_atoms'_binding_energies_in_r²SCAN_eV": ["N bonded to 2 H and Si, 0.0 Å deep: 402.50"], "structure": {"about": "In Å, with z along the outward normal. The atoms with lines are numbered, and the rest of the species and the slab's nearest atoms follow.", "cell_ang": [[10.872, 0.0, 0.0], [0.0, 10.872, 0.0], [0.0, 0.0, 24.0]], "atoms": ["Hf1 0.00 0.00 0.00", "Cl2 -1.20 1.96 -0.73", "N3 1.68 1.33 -0.94", "N4 -1.07 -1.34 -1.03", "Cl 1.95 -1.34 0.42", "Cl -0.80 0.02 2.18", "H -1.73 -1.99 -0.60", "H 2.54 1.25 -0.40", "H 1.37 2.30 -0.85", "Si -0.68 -1.74 -2.67", "Si 2.08 0.99 -2.70", "H -1.32 4.62 -1.28", "H 4.24 -1.03 -1.35", "H -4.14 1.65 -1.28", "H 1.40 -3.85 -1.34", "Si 1.04 -3.42 -2.73", "Si 0.24 0.10 -3.87", "Si 3.80 -0.70 -2.73", "Si -2.47 -2.58 -3.96", "N -3.60 -3.78 -1.04", "Si -1.70 4.85 -2.70", "Si 2.95 2.84 -3.91", "Si -2.62 3.00 -3.86"]}, "run_times": ["the ground state of a slab in VASP, in PBEsol and then r²SCAN, with its answer to a field (91 atoms): 658 s on 16 vCPUs (AMD EPYC).", "the ground state of a slab in VASP, in PBEsol and then r²SCAN and then HSE06 (91 atoms): 979 s on 16 vCPUs (AMD EPYC).", "a core hole of a slab in VASP, in PBEsol and then r²SCAN, 4 runs (91 atoms): 256 to 415 s each on 16 vCPUs (AMD EPYC, Intel Xeon).", "a core hole of a slab in VASP, in PBEsol and then r²SCAN and then HSE06, 4 runs (91 atoms): 352 to 809 s each on 16 vCPUs (AMD EPYC, Intel Xeon)."]}